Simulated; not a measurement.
{"title": "an adsorbed TiF taking F from the terrace, and leaving as TiF₂, on Ti(0001) with 1 F on the cell's terrace", "sort": "a metal adatom's uptake of a ligand, and its desorption", "process": "chemical etching, by neutral molecules or atoms in a vacuum, with no ions, light or solvent", "equation": "*TiF + *F → TiF₂(g)", "notation": "A star marks an atom or group that is bound to the metal, and (g) one molecule in the gas. The adatom is written with every ligand that touches it, whether or not that also touches the terrace.", "surface": "Ti(0001), with one Ti adatom as *TiF, and 1 further F on the terrace in each cell (0.8 per nm²). A learned potential relaxed 240 arrangements, and DFT 3 of the lowest that have just those ligands on the adatom, a further F near it and a whole terrace. The lowest that kept those ligands and the terrace in DFT is used, and another form may be lower.", "series": [{"series": "A metal's adatom takes a ligand from the terrace and desorbs (the element that it takes: F; the atoms of that element that it already has: 1; its other ligands, which are O atoms: 0; the atoms of that element on the cell's terrace: 1)", "what_changes": "the metal and its face", "here": "Ti on Ti(0001)"}, {"series": "A metal's adatom takes a ligand from the terrace and desorbs (the metal and its face: Ti on Ti(0001); the atoms of that element that it already has: 1; its other ligands, which are O atoms: 0; the atoms of that element on the cell's terrace: 1)", "what_changes": "the element that it takes", "here": "F"}, {"series": "A metal's adatom takes a ligand from the terrace and desorbs (the metal and its face: Ti on Ti(0001); the element that it takes: F; its other ligands, which are O atoms: 0; the atoms of that element on the cell's terrace: 1)", "what_changes": "the atoms of that element that it already has", "here": 1}, {"series": "A metal's adatom takes a ligand from the terrace and desorbs (the metal and its face: Ti on Ti(0001); the element that it takes: F; the atoms of that element that it already has: 1; its other ligands, which are O atoms: 0)", "what_changes": "the atoms of that element on the cell's terrace", "here": 1}], "method": {"slab": "The slab was cut from the bulk crystal, with 4 atomic layers. The lowest 2 are held at the bulk's places. For this record DFT relaxed all but the 32 held atoms of the slab's 67 (Ti₆₅F₂), in a periodic cell of 11.71 by 11.71 Å at 120° (1.19 nm²) that is 22.5 Å high.", "dft": "Plane-wave PAW DFT, with a cutoff of 570 eV (around which the plane waves fade out), a 3×3 mesh of k-points centred on Γ, Gaussian smearing of 0.2 eV and a dipole correction. Each gas is one molecule in a box, at the same cutoff. Structures were converged on r²SCAN+rVV10's own forces, to 0.03 eV/Å unless a doubt says otherwise, by our optimiser, in which a learned potential only chooses the next point. Each energy is then a single point with a search for lower electronic states, magnetic ones included. That search keeps the metal's magnetic order.", "search": "Paths were searched with the potential PET-MAD (PET-MAD-S 1.6, learned from r²SCAN without spin), with D3(BJ) added. From 2 choices of reacting atoms it relaxed 112 poses with the bonds half made, tried to climb from 16 of them to saddles, and drove the bonds from 10 other starts, and found 8 paths, repeats included. The choices were of these sorts: with F pulled along the terrace; with F pulled off the terrace. 5 of the lowest paths were then tried in DFT. Each saddle has a negative curvature in DFT, and was followed down on both sides. A lower path, or another reaction altogether, may exist. Beside those counts, a second search from 39 new starts, with another learned potential, offered DFT two further paths. A further search with the first potential set a terrace's F down all around the group, and pulled it in from 7 places where it came to rest. That gave no path, or none that looked clearly better, for DFT to follow. The path from those searches leaves out a move of over 1 Å on the terrace. So a learned potential tried 253 hops, turns and uptakes, in search of a whole route, with any minima that the terrace's symmetry or an exchange of like atoms relates taken as one. DFT sized 1 route, by a few steps of relaxation at new minima, and across the proposed modes of new saddles. The record gives the best that DFT then followed, with each saddle converged and followed down on both sides. Not every saddle's vibrations were calculated, and at those without, only a few directions were tested for a second negative curvature.", "zero_point_terms": "They are harmonic, from the vibrations of 9 atoms at and around the reacting bonds, with all the others held.", "warnings": "The optimiser's points go through the program's interface for dynamics, which can warn of a trajectory's energy whenever the search jumps to an unrelated structure. A real change of electronic state at a given structure shows against its single point, and is then listed as a doubt."}, "known_errors": ["This sort of step hasn't been checked against measurements. In a related check of 14 measured bonds of H, O, Cl and I atoms to metals, r²SCAN+rVV10 overbound by a mean 12% (28% in the four with a halogen), where RPBE erred by 5%.", "In 25 such steps whose site and path were searched again, from other seeds and harder, the barrier moved by a mean 0.09 eV (16%). It fell by 0.1 to 0.2 eV in four, and rose by 0.1 to 0.5 eV in six. ", "Energies are electronic ones, extrapolated to no smearing, with no zero-point, thermal or entropy terms and no spin–orbit coupling. They hold for this slab and coverage, and the slab's size wasn't varied for this case.", "The adatom stands for one that a step edge, an ion or earlier etching has supplied, and the cost of making it isn't included. Real metals often etch through a thicker reacted layer, or as dimers and trimers, which weren't calculated."], "doubts": ["The leaving molecule has an open shell, for which semilocal DFT without spin–orbit coupling is less sure. That bears only on the energies to the gas.", "Some of these results are doubtful; see the notes after them."], "reacting_bonds": {"mechanism_searched": "The adatom binds one more F, which may also stay bound to the terrace. The path ends at the adsorbed TiF₂, if that has a minimum, and the desorption is then given only as an energy.", "bonds_to_form": ["Ti65–F67"], "bonds_free_to_break_or_stay": ["Ti49–F67", "Ti52–F67", "Ti53–F67"]}, "outcome": "5 saddles were found on the path. The step's largest rise is from the surface before the step to the products apart. At the path's end the new ligand is on 2 terrace atoms.", "values": [{"quantity": "barrier", "definition": "The energy of saddle 5 less that of the surface before the step. It's the path's largest rise from a minimum to a later saddle. Another of the path's saddles or minima, which is less sure or has reacted further, would give 0.43 eV in RPBE.", "eV": {"r²SCAN+rVV10": 0.52, "rev-vdW-DF2": 0.47, "RPBE": 0.3}, "agreement": "The slab's 2 methods with dispersion span 0.05 eV, or 10% of r²SCAN+rVV10's value.", "zero_point_term_to_add_eV": {"r²SCAN+rVV10": -0.02}}, {"quantity": "reverse barrier", "definition": "The energy of saddle 5 less that of the path's end. It's the largest such rise on the way back from the path's end, from a minimum that has the new bond, and before any clearly lower one that lacks it.", "eV": {"r²SCAN+rVV10": 0.32, "rev-vdW-DF2": 0.29, "RPBE": 0.27}, "agreement": "The slab's 2 methods with dispersion span 0.03 eV, or 9% of r²SCAN+rVV10's value.", "zero_point_term_to_add_eV": {"r²SCAN+rVV10": -0.01}}, {"quantity": "largest rise", "definition": "Each method's own largest rise from one state to a later one, between the reactants and the products, among the states that it calculated. In r²SCAN+rVV10 it's from the surface before the step to the products apart.", "eV": {"r²SCAN+rVV10": 4.27, "rev-vdW-DF2": 4.48, "RPBE": 3.4}, "agreement": "The slab's 2 methods with dispersion span 0.21 eV, or 5% of r²SCAN+rVV10's value.", "zero_point_term_to_add_eV": {"r²SCAN+rVV10": -0.06}}, {"quantity": "reaction energy", "definition": "The energy of the products apart less that of the surface before the step. It's negative where the step releases energy. The surface after was relaxed from an earlier path's end, and may not be in its lowest form.", "eV": {"r²SCAN+rVV10": 4.27, "rev-vdW-DF2": 4.48, "RPBE": 3.27}, "agreement": "The slab's 2 methods with dispersion agree on the sign, and span 0.21 eV, or 5% of r²SCAN+rVV10's value. RPBE, without dispersion, has the same sign as r²SCAN+rVV10.", "zero_point_term_to_add_eV": {"r²SCAN+rVV10": -0.06}}, {"quantity": "reaction energy before anything leaves", "definition": "The energy of the path's end less that of the surface before the step. The path's end may not be the adsorbed product's lowest form.", "eV": {"r²SCAN+rVV10": 0.2, "rev-vdW-DF2": 0.18, "RPBE": 0.03}, "zero_point_term_to_add_eV": {"r²SCAN+rVV10": 0.0}}, {"quantity": "desorption energy of what leaves", "definition": "The energy of the products apart less that of the path's end. It includes the surface's relaxation afterwards, and no barrier to it was searched for. The path's end may not be the adsorbed product's lowest form.", "eV": {"r²SCAN+rVV10": 4.07, "rev-vdW-DF2": 4.3, "RPBE": 3.24}, "agreement": "The slab's 2 methods with dispersion agree on the sign, and span 0.23 eV, or 6% of r²SCAN+rVV10's value. RPBE, without dispersion, has the same sign as r²SCAN+rVV10.", "zero_point_term_to_add_eV": {"r²SCAN+rVV10": -0.06}}], "rate_constants": {"about": "log₁₀ of rates in s⁻¹ over one saddle at one site, by harmonic transition-state theory. Each takes its method's energies, and r²SCAN+rVV10's quantum vibrations of the atoms that the zero-point terms cover, with those under 50 cm⁻¹ raised to that. The spread is that of the methods with dispersion. It isn't the whole error, since tunnelling, other paths, anharmonic motion and the other atoms' entropy are left out. None is given where a barrier is too low for the theory, or from a molecule that the method binds by under 3kT. They haven't been checked against measurements, and aren't rates of growth or etching.", "tables": [{"of": "From the surface before the step over saddle 5. The products lie above this saddle, so the whole step can be far slower.", "rates": [{"celsius": 25, "log10_per_second": {"r²SCAN+rVV10": 4.2, "rev-vdW-DF2": 4.9, "RPBE": 7.9}, "spread_in_decades": 0.7}, {"celsius": 250, "log10_per_second": {"r²SCAN+rVV10": 7.9, "rev-vdW-DF2": 8.3, "RPBE": 10.0}, "spread_in_decades": 0.4}, {"celsius": 600, "log10_per_second": {"r²SCAN+rVV10": 9.9, "rev-vdW-DF2": 10.1, "RPBE": 11.2}, "spread_in_decades": 0.2}]}, {"of": "Backwards from the path's end over saddle 5.", "rates": [{"celsius": 25, "log10_per_second": {"r²SCAN+rVV10": 7.4, "rev-vdW-DF2": 7.9, "RPBE": 8.3}, "spread_in_decades": 0.5}, {"celsius": 250, "log10_per_second": {"r²SCAN+rVV10": 9.7, "rev-vdW-DF2": 10.0, "RPBE": 10.2}, "spread_in_decades": 0.3}, {"celsius": 600, "log10_per_second": {"r²SCAN+rVV10": 11.0, "rev-vdW-DF2": 11.1, "RPBE": 11.3}, "spread_in_decades": 0.1}]}]}, "notes": ["A separate search found no form of the adsorbed product that lies more than 0.05 eV below the path's end in r²SCAN+rVV10.", "rev-vdW-DF2's values are less sure, since the program warned of the surface before the step, the surface after the step, saddle 1, saddle 2, saddle 3, intermediate 3, saddle 4, saddle 5 and the path's end (unconfirmed state).", "In rev-vdW-DF2 the atoms' moments differ much from r²SCAN+rVV10's in the surface before the step, the surface after the step, saddle 1, saddle 2, saddle 3, intermediate 3, saddle 4, saddle 5 and the path's end.", "In RPBE the atoms' moments differ much from r²SCAN+rVV10's in the surface before the step, the surface after the step, saddle 1, saddle 2, saddle 3, intermediate 3, saddle 4, saddle 5 and the path's end."], "states": {"about": "All of these are r²SCAN+rVV10's, unless a key names another method. An atom's number is its place in the cell, and a bonded neighbour is any atom within about 1.3 times the sum of the covalent radii, which at a saddle can be a mere contact. Energies count from the surface before the step, with any arriving gas far away. An imaginary wavenumber is from DFT's curvature along a direction that the optimiser's model gave, so its size is a lower limit. Bader's charges are left out where their basins were doubtful, and on a slab with covalent bonds between like atoms, where their signs can mislead. Löwdin's are on another scale, and are too positive by the electrons that their orbitals miss, as their mean shows. Atoms' moments are Hirshfeld's. Where a molecule has no bound empty level, its LUMO is a state of its box. A d band's centre is taken from 10 eV below the Fermi level to 5 eV above. The dipole is the whole cell's, and is positive where its positive end is on top.", "in_order": [{"state": "the surface before the step", "is": "a minimum", "energy_eV": 0.0, "lengths_Å": {"Ti65–F67": 4.37, "Ti49–F67": 2.06, "Ti52–F67": 4.68, "Ti53–F67": 3.71}, "bonded_neighbours_Å": {"Ti49": "F67 2.06, 9 Ti at 2.77 to 3.01", "Ti52": "9 Ti at 2.77 to 2.98", "Ti53": "9 Ti at 2.74 to 3.02", "Ti65": "F66 2.02, Ti59 2.30, Ti55 3.05, Ti54 3.08, Ti60 3.27, Ti58 3.32", "F67": "Ti49 2.06, Ti50 2.08, Ti54 2.10"}, "loewdin_charges_e": {"Ti49": 0.35, "Ti52": 0.2, "Ti53": 0.17, "Ti65": 0.4, "F67": -0.5, "mean of all atoms": 0.17}, "moments_muB": {"cell": 6.4, "Ti49": -0.94, "Ti52": -1.41, "Ti53": -1.4, "Ti65": 1.2, "F67": -0.05}, "work_function_eV": 3.76, "d_band_centres_from_the_fermi_level_eV": {"Ti49": 0.94, "Ti52": 1.03, "Ti53": 1.06, "Ti65": 1.12}, "cell's_moment_by_method_muB": {"r²SCAN+rVV10": 6.4, "rev-vdW-DF2": 11.8, "RPBE": 7.2}, "dipole_e_Å": 0.22}, {"state": "the path's start", "is": "a minimum", "energy_eV": 0.0, "lengths_Å": {"Ti65–F67": 4.37, "Ti49–F67": 2.06, "Ti52–F67": 4.68, "Ti53–F67": 3.71}}, {"state": "saddle 1", "is": "a saddle", "energy_eV": 0.45, "lengths_Å": {"Ti65–F67": 4.22, "Ti49–F67": 1.98, "Ti52–F67": 4.08, "Ti53–F67": 2.83}, "angles_deg": {"Ti49–F67–Ti65": 141, "Ti52–F67–Ti65": 141, "Ti53–F67–Ti65": 94}, "imaginary_wavenumber_per_cm": 128, "bonded_neighbours_Å": {"Ti49": "F67 1.98, 9 Ti at 2.78 to 3.06", "Ti52": "9 Ti at 2.75 to 2.98", "Ti53": "9 Ti at 2.77 to 3.00", "Ti65": "F66 2.03, Ti59 2.31, Ti55 3.02, Ti54 3.03, Ti60 3.28, Ti58 3.32", "F67": "Ti49 1.98, Ti54 2.04"}, "loewdin_charges_e": {"Ti49": 0.37, "Ti52": 0.18, "Ti53": 0.23, "Ti65": 0.4, "F67": -0.52, "mean of all atoms": 0.17}, "moments_muB": {"cell": 6.36, "Ti49": -0.87, "Ti52": -1.47, "Ti53": -1.34, "Ti65": 1.27, "F67": -0.05}, "work_function_eV": 3.78, "dipole_e_Å": 0.2, "other_bonds_since_the_reactants": "Ti50–F67 parted"}, {"state": "intermediate 1", "is": "a minimum", "energy_eV": 0.25, "lengths_Å": {"Ti65–F67": 4.28, "Ti49–F67": 2.07, "Ti52–F67": 3.71, "Ti53–F67": 2.12}, "other_bonds_since_the_reactants": "Ti50–F67 parted"}, {"state": "saddle 2", "is": "a saddle", "energy_eV": 0.49, "lengths_Å": {"Ti65–F67": 4.98, "Ti49–F67": 2.01, "Ti52–F67": 3.1, "Ti53–F67": 2.02}, "angles_deg": {"Ti49–F67–Ti65": 106, "Ti52–F67–Ti65": 154, "Ti53–F67–Ti65": 84}, "imaginary_wavenumber_per_cm": 130, "bonded_neighbours_Å": {"Ti49": "F67 2.01, 9 Ti at 2.76 to 3.08", "Ti52": "9 Ti at 2.74 to 3.08", "Ti53": "F67 2.02, 9 Ti at 2.79 to 3.08", "Ti65": "F66 2.05, Ti59 2.31, Ti54 3.02, Ti55 3.05, Ti60 3.31, Ti58 3.32", "F67": "Ti49 2.01, Ti53 2.02"}, "loewdin_charges_e": {"Ti49": 0.35, "Ti52": 0.23, "Ti53": 0.34, "Ti65": 0.39, "F67": -0.52, "mean of all atoms": 0.17}, "moments_muB": {"cell": 6.34, "Ti49": -0.96, "Ti52": -1.39, "Ti53": -0.98, "Ti65": 1.31, "F67": -0.06}, "work_function_eV": 3.78, "dipole_e_Å": 0.21, "other_bonds_since_the_reactants": "Ti50–F67 and Ti54–F67 parted"}, {"state": "intermediate 2", "is": "a minimum", "energy_eV": 0.1, "lengths_Å": {"Ti65–F67": 5.93, "Ti49–F67": 2.09, "Ti52–F67": 2.08, "Ti53–F67": 2.09}, "other_bonds_since_the_reactants": "Ti50–F67 and Ti54–F67 parted"}, {"state": "saddle 3", "is": "a saddle", "energy_eV": 0.19, "lengths_Å": {"Ti65–F67": 5.96, "Ti49–F67": 2.09, "Ti52–F67": 2.08, "Ti53–F67": 2.08}, "angles_deg": {"Ti49–F67–Ti65": 78, "Ti52–F67–Ti65": 149, "Ti53–F67–Ti65": 60}, "imaginary_wavenumber_per_cm": 101, "bonded_neighbours_Å": {"Ti49": "F67 2.09, 9 Ti at 2.77 to 3.06", "Ti52": "F67 2.08, 9 Ti at 2.78 to 3.01", "Ti53": "F67 2.08, 9 Ti at 2.78 to 3.04", "Ti65": "F66 1.96, Ti59 2.29, Ti55 3.04, Ti54 3.15, Ti58 3.32, Ti60 3.34", "F67": "Ti52 2.08, Ti53 2.08, Ti49 2.09"}, "loewdin_charges_e": {"Ti49": 0.35, "Ti52": 0.34, "Ti53": 0.32, "Ti65": 0.44, "F67": -0.5, "mean of all atoms": 0.17}, "moments_muB": {"cell": 5.83, "Ti49": -1.08, "Ti52": -1.03, "Ti53": -0.99, "Ti65": 0.84, "F67": -0.07}, "work_function_eV": 3.77, "dipole_e_Å": 0.21, "other_bonds_since_the_reactants": "Ti50–F67, Ti54–F66 and Ti54–F67 parted"}, {"state": "intermediate 3", "is": "a minimum", "energy_eV": 0.09, "lengths_Å": {"Ti65–F67": 5.99, "Ti49–F67": 2.09, "Ti52–F67": 2.08, "Ti53–F67": 2.08}, "bonded_neighbours_Å": {"Ti49": "F67 2.09, 9 Ti at 2.77 to 3.06", "Ti52": "F67 2.08, 9 Ti at 2.78 to 3.03", "Ti53": "F67 2.08, 9 Ti at 2.78 to 3.00", "Ti65": "F66 1.95, Ti59 2.30, Ti55 2.98, Ti54 3.27, Ti60 3.40, Ti58 3.41", "F67": "Ti53 2.08, Ti52 2.08, Ti49 2.09"}, "loewdin_charges_e": {"Ti49": 0.35, "Ti52": 0.34, "Ti53": 0.33, "Ti65": 0.47, "F67": -0.5, "mean of all atoms": 0.17}, "moments_muB": {"cell": 6.0, "Ti49": -1.07, "Ti52": -1.05, "Ti53": -0.99, "Ti65": 0.89, "F67": -0.06}, "work_function_eV": 3.8, "dipole_e_Å": 0.19, "other_bonds_since_the_reactants": "Ti50–F67, Ti54–F66 and Ti54–F67 parted"}, {"state": "saddle 4", "is": "a saddle", "energy_eV": 0.15, "lengths_Å": {"Ti65–F67": 4.72, "Ti49–F67": 2.08, "Ti52–F67": 2.08, "Ti53–F67": 2.08}, "angles_deg": {"Ti49–F67–Ti65": 77, "Ti52–F67–Ti65": 151, "Ti53–F67–Ti65": 63}, "imaginary_wavenumber_per_cm": 44, "bonded_neighbours_Å": {"Ti49": "F67 2.08, 9 Ti at 2.80 to 3.05", "Ti52": "F67 2.08, 9 Ti at 2.78 to 3.01", "Ti53": "F67 2.08, 9 Ti at 2.81 to 3.04", "Ti65": "F66 1.96, Ti54 2.60, Ti59 2.61, Ti55 2.90, Ti58 3.09", "F67": "Ti53 2.08, Ti52 2.08, Ti49 2.08"}, "loewdin_charges_e": {"Ti49": 0.36, "Ti52": 0.34, "Ti53": 0.36, "Ti65": 0.48, "F67": -0.5, "mean of all atoms": 0.17}, "moments_muB": {"cell": 7.33, "Ti49": -1.01, "Ti52": -0.99, "Ti53": -0.91, "Ti65": 1.25, "F67": -0.05}, "work_function_eV": 3.83, "dipole_e_Å": 0.17, "other_bonds_since_the_reactants": "Ti50–F67, Ti54–F66, Ti54–F67 and Ti60–Ti65 parted"}, {"state": "intermediate 4", "is": "a minimum", "energy_eV": 0.12, "lengths_Å": {"Ti65–F67": 4.09, "Ti49–F67": 2.09, "Ti52–F67": 2.07, "Ti53–F67": 2.08}, "other_bonds_since_the_reactants": "Ti50–F67, Ti54–F66, Ti54–F67, Ti59–Ti65 and Ti60–Ti65 parted"}, {"state": "saddle 5", "is": "a saddle", "energy_eV": 0.52, "lengths_Å": {"Ti65–F67": 2.68, "Ti49–F67": 2.07, "Ti52–F67": 2.78, "Ti53–F67": 2.06}, "angles_deg": {"Ti49–F67–Ti65": 83, "Ti52–F67–Ti65": 153, "Ti53–F67–Ti65": 89}, "imaginary_wavenumber_per_cm": 178, "bonded_neighbours_Å": {"Ti49": "F67 2.07, 10 Ti at 2.80 to 3.18", "Ti52": "9 Ti at 2.79 to 3.02", "Ti53": "F67 2.06, 10 Ti at 2.80 to 3.35", "Ti65": "F66 1.95, Ti54 2.31, Ti55 3.02, Ti49 3.18, Ti50 3.23, Ti53 3.35", "F67": "Ti53 2.06, Ti49 2.07"}, "loewdin_charges_e": {"Ti49": 0.35, "Ti52": 0.26, "Ti53": 0.35, "Ti65": 0.52, "F67": -0.54, "mean of all atoms": 0.17}, "moments_muB": {"cell": 5.42, "Ti49": -0.92, "Ti52": -1.33, "Ti53": -1.0, "Ti65": 0.88, "F67": -0.05}, "work_function_eV": 3.81, "dipole_e_Å": 0.18, "other_bonds_since_the_reactants": "Ti50–Ti65 formed, and Ti50–F67, Ti54–F66, Ti54–F67, Ti59–Ti65 and Ti60–Ti65 parted"}, {"state": "the path's end", "is": "a minimum", "energy_eV": 0.2, "lengths_Å": {"Ti65–F67": 2.02, "Ti49–F67": 2.18, "Ti52–F67": 3.56, "Ti53–F67": 2.18}, "bonded_neighbours_Å": {"Ti49": "F67 2.18, 10 Ti at 2.77 to 3.11", "Ti52": "9 Ti at 2.74 to 3.01", "Ti53": "F67 2.18, 10 Ti at 2.77 to 3.24", "Ti65": "F66 1.96, F67 2.02, Ti54 2.34, Ti55 3.02, Ti49 3.11, Ti50 3.22, Ti53 3.24", "F67": "Ti65 2.02, Ti53 2.18, Ti49 2.18"}, "loewdin_charges_e": {"Ti49": 0.35, "Ti52": 0.18, "Ti53": 0.36, "Ti65": 0.59, "F67": -0.52, "mean of all atoms": 0.17}, "moments_muB": {"cell": 4.51, "Ti49": -1.11, "Ti52": -1.49, "Ti53": -1.2, "Ti65": 0.83, "F67": -0.05}, "work_function_eV": 3.84, "dipole_e_Å": 0.17, "other_bonds_since_the_reactants": "Ti49–Ti65, Ti50–Ti65 and Ti53–Ti65 formed, and Ti50–F67, Ti54–F66, Ti54–F67, Ti59–Ti65 and Ti60–Ti65 parted"}, {"state": "the surface after the step", "is": "a minimum", "bonded_neighbours_Å": {"Ti49": "9 Ti at 2.77 to 2.93", "Ti52": "9 Ti at 2.77 to 2.93", "Ti53": "9 Ti at 2.77 to 2.93"}, "loewdin_charges_e": {"Ti49": 0.2, "Ti52": 0.2, "Ti53": 0.2, "mean of all atoms": 0.18}, "moments_muB": {"cell": 0.58, "Ti49": -1.5, "Ti52": -1.5, "Ti53": -1.5}, "work_function_eV": 4.06, "cell's_moment_by_method_muB": {"r²SCAN+rVV10": 0.6, "rev-vdW-DF2": 13.9, "RPBE": 1.9}, "dipole_e_Å": 0.01}, {"state": "the leaving gas", "is": "a molecule of TiF₂", "lengths_Å": {"Ti65–F67": 1.79}, "bonded_neighbours_Å": {"Ti65": "F66 1.79, F67 1.79", "F67": "Ti65 1.79"}, "bader_charges_e": {"Ti65": 1.41, "F67": -0.7}, "loewdin_charges_e": {"Ti65": 1.09, "F67": -0.49, "mean of all atoms": 0.04}, "moments_muB": {"molecule": 2.0, "Ti65": 1.98}, "homo_lumo_gap_eV": {"r²SCAN+rVV10": 1.39}}]}, "structures": {"about": "Positions in Å of the reacting groups and the atoms that hold them, with the vacuum along +z. The minima and saddles are r²SCAN+rVV10's. The slab is periodic in its plane, so two bonded atoms may be printed a cell apart.", "the path's start": "Ti49 1.47 0.86 13.04; Ti50 -0.05 3.35 12.94; Ti52 2.93 -1.69 12.98; Ti53 4.41 0.87 12.91; Ti54 2.92 3.49 13.20; Ti55 1.60 5.96 13.11; Ti58 5.74 3.48 13.04; Ti59 4.45 5.96 12.48; Ti60 2.99 8.34 13.02; Ti65 4.16 5.84 14.76; F66 2.39 4.88 14.79; F67 1.36 2.53 14.23", "saddle 1": "Ti49 1.47 0.87 13.05; Ti50 -0.13 3.38 12.86; Ti52 2.92 -1.69 12.95; Ti53 4.40 0.88 12.97; Ti54 3.01 3.51 13.19; Ti55 1.62 5.92 13.15; Ti58 5.78 3.50 13.02; Ti59 4.46 5.96 12.48; Ti60 2.99 8.33 13.03; Ti65 4.16 5.82 14.77; F66 2.38 4.83 14.83; F67 2.28 2.06 14.42", "saddle 2": "Ti49 1.43 0.92 13.02; Ti50 -0.05 3.35 12.82; Ti52 2.92 -1.78 13.00; Ti53 4.38 0.93 13.01; Ti54 3.02 3.53 13.16; Ti55 1.62 5.88 13.16; Ti58 5.80 3.48 12.99; Ti59 4.45 5.95 12.48; Ti60 2.97 8.32 13.04; Ti65 4.21 5.79 14.77; F66 2.45 4.75 14.83; F67 2.90 1.00 14.38", "saddle 3": "Ti49 1.45 0.87 13.04; Ti50 -0.02 3.38 12.87; Ti52 2.92 -1.69 13.03; Ti53 4.38 0.88 13.00; Ti54 3.02 3.50 12.99; Ti55 1.56 5.90 13.24; Ti58 5.78 3.48 13.04; Ti59 4.41 5.93 12.50; Ti60 2.96 8.36 12.99; Ti65 4.19 5.82 14.78; F66 2.33 5.25 15.03; F67 2.94 0.01 14.22", "saddle 4": "Ti49 1.47 0.89 13.06; Ti50 0.04 3.41 12.94; Ti52 2.91 -1.68 13.02; Ti53 4.38 0.90 13.08; Ti54 2.99 3.45 12.70; Ti55 1.55 5.84 13.39; Ti58 5.75 3.45 12.94; Ti59 4.36 5.84 12.72; Ti60 2.90 8.40 12.95; Ti65 3.68 4.61 14.92; F66 2.02 5.58 15.31; F67 2.91 0.00 14.25", "saddle 5": "Ti49 1.47 0.94 13.06; Ti50 0.06 3.38 12.91; Ti52 2.94 -1.69 13.05; Ti53 4.35 0.94 13.07; Ti54 2.93 3.45 12.45; Ti55 1.55 5.76 13.39; Ti58 5.75 3.36 13.04; Ti59 4.41 5.83 12.96; Ti60 2.92 8.39 12.93; Ti65 2.72 3.33 14.75; F66 1.88 5.02 15.25; F67 2.91 0.67 14.51", "the path's end": "Ti49 1.51 0.93 13.15; Ti50 0.08 3.39 12.91; Ti52 2.93 -1.71 12.92; Ti53 4.28 0.93 13.18; Ti54 2.93 3.48 12.40; Ti55 1.56 5.78 13.41; Ti58 5.72 3.37 13.02; Ti59 4.40 5.85 12.94; Ti60 2.90 8.40 12.95; Ti65 2.73 3.32 14.73; F66 1.91 5.02 15.25; F67 2.88 1.30 14.81"}, "notes_on_the_results": {"doubts": ["This slab's lowest state is magnetic in r²SCAN+rVV10, and more weakly so in RPBE, which wasn't checked against a measurement.", "The program warned of the electronic state or energy of the path's end (misaligned moment)."]}, "run_times": ["search for an adatom's site with the learned potential PET-MAD and D3(BJ), 2 runs (67 atoms): 211 to 556 s each on 16 vCPUs (AMD EPYC, Intel Xeon).", "r²SCAN+rVV10 relaxation, with the learned potential PET-MAD choosing the steps, 9 runs (64 to 67 atoms): 334 to 1,423 s each on 32 vCPUs (AMD EPYC, AMD EPYC 9755, Intel Xeon).", "r²SCAN+rVV10 single point, with a search for lower electronic states, 21 runs (64 to 67 atoms): 301 to 1,283 s each on 32 vCPUs (AMD EPYC, AMD EPYC 9755, Intel Xeon).", "r²SCAN+rVV10 relaxations of a molecule in the DFT code, from several shapes and spins (3 atoms): 614 s on 8 vCPUs (AMD EPYC).", "search for the step's paths with the learned potential PET-MAD and D3(BJ) (67 atoms): 1,179 s on 16 vCPUs (AMD EPYC).", "starts for a second search with the learned potential PET-MAD and D3(BJ) (67 atoms): 443 s on 8 vCPUs (AMD EPYC).", "searches for saddles and their ends with a learned potential, and not DFT, 6 runs (67 atoms): 41 to 79 s each on one shared H100.", "single points on a second search's paths with the learned potential PET-MAD and D3(BJ) (67 atoms): 46 s on 4 vCPUs (Intel Xeon).", "r²SCAN+rVV10 search for saddles and their ends in the DFT code, with the learned potential PET-MAD choosing the steps, 2 runs (67 atoms): 20,522 to 21,069 s each on 32 vCPUs (AMD EPYC 9755, Intel Xeon).", "r²SCAN+rVV10 relaxation of a molecule in the DFT code, with the learned potential PET-MAD choosing the steps, 2 runs (3 atoms): 227 to 265 s each on 8 vCPUs (Intel Xeon).", "r²SCAN+rVV10 single point of a molecule in the DFT code, with a search for lower electronic states, 2 runs (3 atoms): 60 to 274 s each on 8 vCPUs (AMD EPYC, Intel Xeon).", "rev-vdW-DF2 single point of a molecule in the DFT code, with a search for lower electronic states (3 atoms): 114 s on 8 vCPUs (Intel Xeon).", "RPBE single point of a molecule in the DFT code, with a search for lower electronic states (3 atoms): 47 s on 8 vCPUs (Intel Xeon).", "rev-vdW-DF2 single point, with a search for lower electronic states, 3 runs (67 atoms): 912 to 2,307 s each on 32 vCPUs (AMD EPYC, AMD EPYC 9755, Intel Xeon).", "RPBE single point, with a search for lower electronic states, 3 runs (67 atoms): 426 to 1,110 s each on 32 vCPUs (AMD EPYC, AMD EPYC 9755, Intel Xeon).", "rev-vdW-DF2 single points on 3 structures in the DFT code, with a search for lower electronic states (67 atoms): 4,414 s on 32 vCPUs (Intel Xeon).", "RPBE single points on 3 structures in the DFT code, with a search for lower electronic states (67 atoms): 1,587 s on 32 vCPUs (Intel Xeon).", "r²SCAN+rVV10 force constants by finite differences in the DFT code, 8 runs (64 to 67 atoms): 1,662 to 6,545 s each on 32 vCPUs (AMD EPYC, AMD EPYC 9755, Intel Xeon).", "r²SCAN+rVV10 force constants by finite differences in the DFT code (3 atoms): 672 s on 8 vCPUs (Intel Xeon).", "search for paths from an adatom's other sides with the learned potential PET-MAD and D3(BJ) (67 atoms): 654 s on 16 vCPUs (Intel Xeon).", "relaxations with a learned potential, and not DFT (67 atoms): 1 s on one shared H100.", "r²SCAN+rVV10 rough relaxation of a proposed saddle across its mode in the DFT code, with the learned potential PET-MAD choosing the steps, 4 runs (67 atoms): 731 to 1,066 s each on 32 vCPUs (AMD EPYC 9755).", "r²SCAN+rVV10 rough relaxation of a proposed minimum in the DFT code, with the learned potential PET-MAD choosing the steps, 3 runs (67 atoms): 723 to 1,076 s each on 32 vCPUs (AMD EPYC 9755).", "rev-vdW-DF2 single points on 6 structures in the DFT code, with a search for lower electronic states (67 atoms): 6,896 s on 32 vCPUs (AMD EPYC 9755).", "RPBE single points on 6 structures in the DFT code, with a search for lower electronic states (67 atoms): 3,370 s on 32 vCPUs (AMD EPYC 9755)."]}